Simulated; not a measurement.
{"formula": "Cd3MnTe4", "space_group": "Pmm2", "property": "magnetic ordering temperature, exchange couplings and magnons", "method": {"name": "r²SCAN linear response, with a classical Monte Carlo", "program": "The DFT code and UppASD 6.0.2"}, "notes": ["The spins are turned slightly, with all the electrons free to relax, and the energy is mapped on E = −Σ J e·e over pairs of unit vectors, so a positive J favours parallel spins.", "The magnons are from linear spin-wave theory without anisotropy.", "The Curie–Weiss temperature is much rougher than an ordering temperature, and can have the wrong sign where couplings compete.", "A coupling's neighbours are the number of such pairs that an atom of its first site has, on average.", "With the same couplings, quantum spins S would have mean-field and Curie–Weiss temperatures (S + 1)/S times as large as these classical ones.", "The values leave out spin–orbit coupling.", "The remaining notes are on the crystal's structure and ground state.", "Without a U, the gap in r²SCAN+rVV10 of a compound with moments on an open d shell can be several times too narrow.", "With spin–orbit coupling a gap in r²SCAN+rVV10 is usually too narrow, so it needn't be nearer the real one than the gap without.", "r²SCAN+rVV10 can choose the wrong magnetic order, or give one to a crystal that really has none."], "caution": "The crystal's structure or ground state is in some doubt; see the notes after the results.", "values": {"neel_temperature_K": 46, "mean_field_temperature_K": 104, "curie_weiss_temperature_K": -107, "model_keeps_the_order": true, "magnon_bandwidth_meV": 11, "fastest_magnon_speed_km_per_s": 7.3, "slowest_magnon_speed_km_per_s": 2.7, "mean_spins_with_what_they_induce_μB": {"Mn": 4.95}, "chief_couplings": [{"pair": "Mn–Mn", "distance_Å": 4.57, "neighbours": 2, "spins": "opposed", "J_meV": -11.7}, {"pair": "Mn–Mn", "distance_Å": 7.9, "neighbours": 4, "spins": "opposed", "J_meV": -0.5}, {"pair": "Mn–Mn", "distance_Å": 9.13, "neighbours": 2, "spins": "opposed", "J_meV": -1.1}, {"pair": "Mn–Mn", "distance_Å": 9.13, "neighbours": 2, "spins": "parallel", "J_meV": -0.1}]}, "structure": {"cell": {"a": 4.567, "b": 9.132, "c": 6.451}, "sites": [["Cd", "1a", 0, 0, 0], ["Cd", "2h", 0.5, 0.2545, 0.4976], ["Mn", "1b", 0, 0.5, 0.9946], ["Te", "1c", 0.5, 0, 0.744], ["Te", "1d", 0.5, 0.5, 0.7641], ["Te", "2g", 0, 0.2581, 0.2409]], "relaxed_in": "r²SCAN+rVV10", "starting_structure": "a calculated one from the Materials Project"}, "ground_state": {"method": "r²SCAN+rVV10", "program": "dft", "energy_above_hull_meV_per_atom": 9, "magnetic_order": "antiferromagnetic"}, "notes_on_the_results": {"notes": ["In this calculation it is an insulator.", "All of one atom's couplings add up to: Mn +26.8 meV. In such a sum each counts as positive where it favours this order. The model fades them out between 7 and 14 Å, and each sum is of the faded ones, though the chief couplings are given whole. In the model, parallel spins lie 27 meV per spin above this order, with the structure held.", "In the model this order is stable against every small turn, so no spiral, canting or other order lies lower.", "The response is on a k-mesh of 48 points, with a smearing of 0.05 eV.", "For Cr, Mn, Fe and Ni, r²SCAN's couplings are usually too strong (judging by Alaei et al., arXiv:2504.15764). Classical spins order too low, which partly hides that in the temperature.", "The remaining notes are on the crystal's structure and ground state.", "The ground state's band edges weren't searched for again with spin–orbit coupling, so its gap with that may be too wide."]}, "run_times": {"this_property": ["r²SCAN single point (16 atoms, 45 k-points, spin-polarised, light settings): 47 s on 4 vCPUs (Intel Xeon).", "r²SCAN single point with exchange couplings (16 atoms, 48 k-points, spin-polarised): 2.5 min on 16 vCPUs (Intel Xeon).", "UppASD, classical Heisenberg Monte Carlo temperature scan with the model's ground state and spin waves (2 spins and 44 couplings per cell, supercells of some thousands of spins): 78 s on 2 vCPUs (AMD EPYC).", "Together these used 45 vCPU-minutes."]}}